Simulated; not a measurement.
{"formula": "Ni2RhCu", "space_group": "P4/mmm", "property": "magnetocrystalline anisotropy and orbital moments", "method": {"name": "r²SCAN with spin–orbit coupling, in the projected form, by second variation, summed by tetrahedra", "program": "dft", "known_error": "On 20 ferromagnetic metals in our tests, given their measured structures and orders, it had the measured easy direction for 16 and the anisotropy constant within a factor of two for 10, but another order can reverse its sign. r²SCAN has no unique form for spins that can tilt. On 60 random magnets with small cells, in the DFT code but with smearing, older PAW data and coarser k-meshes, the spin–orbit part in its multicollinear form, which we trust less, differed from the projected form's by a median of 21%, and had the other sign for 6. In the projected form, second variation came within 10% of self-consistent runs for 56 of the 58 of those that had both."}, "notes": ["These values belong to the calculated collinear order, which may well not be the real one, and another order would have others.", "The anisotropy field is 2K/M, the magnetic hardness is √(K/μ₀M²), and the bound on the energy product is for a coercivity as large as that field.", "The anisotropy is for 0 K, and includes the dipolar energy. We haven't tested the orbital moments against measurements.", "The remaining notes are on the crystal's structure and ground state.", "r²SCAN can give a metal moments that are too large, or that the real one lacks, and can choose the wrong order."], "caution": "The crystal's structure or ground state is in some doubt; see the notes after the results.", "structure": {"cell": {"a": 2.599, "c": 6.926}, "sites": [["Ni", "2g", 0, 0, 0.2579], ["Rh", "1c", 0.5, 0.5, 0], ["Cu", "1d", 0.5, 0.5, 0.5]], "relaxed_in": "r²SCAN", "starting_structure": "a calculated one from the Alexandria database"}, "values": {"anisotropy_constant_MJ_per_m3": 0.91, "anisotropy_energy_meV_per_magnetic_atom": 0.089, "easy_axis": "c", "direction_is_clear_of_the_k_point_error": true, "anisotropy_field_T": 4.1, "magnetic_hardness_parameter": 1.91, "bound_on_the_energy_product_kJ_per_m3": 63, "spin_magnetisation_T": 0.56, "orbital_moments_μB": {"spins along c": {"Ni": 0.053, "Rh": 0.063}, "spins along a": {"Ni": 0.048, "Rh": 0.062}}}, "ground_state": {"method": "r²SCAN", "program": "dft", "energy_above_hull_meV_per_atom": 41, "magnetic_order": "ferromagnetic", "kind_of_order_is_decided_in_this_method": false}, "notes_on_the_results": {"notes": ["Spin–orbit coupling is added to the collinear state by second variation. In r²SCAN the spin moments within atomic spheres are Ni 0.76, Rh 0.89 μB. The magnetic atoms are taken to be those of Ni and Rh.", "The easy axis is c. Spins at right angles to it, along a, cost 0.089 meV per magnetic atom more, so K = 0.91 MJ/m³, to within about 0.06 from the k-points and how they are summed.", "In meV per magnetic atom, the energy along a less that along c is made of +0.087 from spin–orbit coupling in second variation with smearing, +0.004 from removing the smearing and −0.002 from the dipolar fields between the atoms (without a sample's shape). Half the change in each element's spin–orbit energy is Ni −0.129, Rh +0.198, Cu +0.013. That splits what two elements cause together equally between them, and would add up to the first part if second order were exact.", "Orbital moments are means over a site's atoms, projected on orthogonalised (Löwdin) atomic orbitals, in second variation, and positive where parallel to the atom's spin.", "The dipolar part is summed over the spin density of the run without spin–orbit coupling. It leaves out each atom's field on itself, taking an atom to be all the points that lie nearest to it.", "In its projected form, r²SCAN sees the spin density only along the direction that is being tested, so a tilt of the spins away from that direction has no exchange field.", "The finest k-mesh has 27,000 points. The directions' energies are summed on it by tetrahedra, which have no smearing but converge more slowly with the k-mesh. The density, the spin and orbital moments and the elements' shares have a Gaussian smearing of 0.1 eV. The PAW data and the cutoff, of 528 eV, are the defaults of the DFT code.", "The remaining notes are on the crystal's structure and ground state.", "The magnetic order is undecided, since the lowest states are too close to rank with confidence.", "The ground state leaves out spin–orbit coupling, which is strong on Rh, and can change or remove the moments, and with them the order and any gap."]}, "run_times": {"this_property": ["r²SCAN single point (4 atoms, 1,000 k-points, spin-polarised): 24 s on 4 vCPUs (Intel Xeon).", "NumPy and SciPy, dipolar sum over the spin density: 2 s on 4 vCPUs (Intel Xeon).", "r²SCAN single point with force-theorem magnetic anisotropy, continued from the converged state, 2 runs (4 atoms, 1,000 k-points, spin-polarised): 3.0 min (8,000-point k-mesh for the non-self-consistent bands) and 7.0 min (27,000-point k-mesh for the non-self-consistent bands) on 4 vCPUs (Intel Xeon).", "Together these used 42 vCPU-minutes."]}}